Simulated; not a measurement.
{"step": "Al(C2H5)3I* → Al(C2H5)3* + I*", "face": "θ-CuAl₂(001)", "about": "Part of a network of reactions for the thermal atomic layer deposition of CuAl2 on itself. The slab was cut from the crystal at rev-vdW-DF2's lattice (a = 6.044, c = 4.870 Å), and is 7.1 Å thick, with its lowest 55% of atoms held and Al outermost. In rev-vdW-DF2 it had the lowest surface energy of 29 endings of 9 low-index faces that aren't polar, each in its smallest cell, at chemical potentials midway between those of the film's equilibria with its two neighbouring solids. In rev-vdW-DF2's tests of this slab with Cl, CO and an adatom, a finer k-mesh than the energies' moved an energy of adsorption by up to 0.07 eV (5.8%), a wider cell (where the site was the same) by 0.02 eV (1.8%), and more held layers by 0.10 eV (8.0%), where the percentages are of those energies' mean size. The film is taken to be this form of the crystal, though it may grow in another, or be amorphous.", "method": "Plane-wave PAW DFT in our DFT code. rev-vdW-DF2 made the structures and vibrations, from starts that learned potentials proposed, and r²SCAN+rVV10, optB88-vdW and RPBE are single points on those structures. optB88-vdW is close kin to rev-vdW-DF2, so their agreement shows little, and RPBE has no dispersion, so it binds large fragments too weakly. A star marks what is adsorbed. Each fragment is alone in its cell on a clean face, where a film that grows is crowded and rough. Energies are electronic, with no zero-point energy unless they say so. The slab is Al64Cu24, with its lowest 48 atoms held, in a cell of 1.46 nm² by 27.5 Å, with a dipole correction. Its k-mesh is 3×3 for structures and 3×3 for energies, which are extrapolated from a Gaussian smearing of 0.2 eV. Each energy had a search for lower electronic states. rev-vdW-DF2's also tested for a magnet, and the other methods have spin only where it found one. Wavenumbers are with the slab held still, so by the reduced mass the stretch of a bond to one of its atoms is too low, by up to about half where that atom is much the lighter. Reactants and products are each at their lowest found, and apart, from runs that aren't among those timed here. For a metal complex that any cycle doses, a whole silane, H2, O2, O3 and N2O, that is only among the forms in which it lands from the gas. Atoms count as bonded within 1.22 times the sum of their covalent radii plus 0.1 Å, and hollows of different stacking aren't told apart.", "search": "The learned potential PET-MAD began 18 scans and 40 guesses with the bonds half made, and refined the lowest, which it also tried at 24 other places. Another learned potential climbed from 32 copies of the lowest tops. DFT tried 4 of the lowest paths, and a lower one may exist. Moves between sites and conformers are taken to be faster than the step. One calculator jumped between all these structures, which is the likely cause of any warning on its trajectory's energy.", "known_errors": ["Against 15 barriers of small molecules on Ru, Rh, Ir and NiAl, derived from measurements (three are those of functionals that match molecular beams, one of them RPBE), the mean absolute error was 0.41 eV (46% of the mean size) in rev-vdW-DF2, 0.50 (55%) in r²SCAN+rVV10, 0.35 (39%) in optB88-vdW and 0.16 (18%) in RPBE. On average rev-vdW-DF2 put the 7 from the gas 0.56 eV (77%) too low, the 5 splittings on the surface 0.29 eV (31%) too low and the 3 recombinations 0.28 eV (22%) too high. In rev-vdW-DF2, 29 differences between them of over 0.2 eV (0.87 on average) were 58% off, and 86% had the right sign. So rev-vdW-DF2 missed our pass mark (0.2 eV and 25%, with differences under 50% off and 85% right in sign). RPBE met it. Trends between faces are barely tested. No measured case had a halogen, a precursor or a large ligand, or was on Mo or a silicide.", "In all 26 whole reactions that were checked against tabulated enthalpies (of metal halides, carbonyls and RuO₄), all four methods put the way from the gaseous precursor to the film too far uphill, by a mean 1.6 to 1.9 eV a molecule (47% to 57% of the mean size). Their spread doesn't show this error, and how it's shared among the steps is unknown.", "A random 162 steps were searched again on PET-MAD alone, about three times as hard and from another seed. In rev-vdW-DF2 its top was over 0.1 eV lower (about 14% of a typical barrier) in 24, and that much higher in 11. Only 10 of the lower ones were converged saddles that lead to the products, and those were at most 0.5 eV lower.", "As a test of the program alone, VASP made r²SCAN+rVV10 single points on the same structures for 1099 steps of smaller fragments without spin. Its barriers differed from our DFT code's by a mean 0.004 eV (0.6% of their mean size), and by at most 0.03."], "outcome": "On the lowest proposed path DFT couldn't converge this step's saddle, so the barrier is only an estimate, which may be too high or too low. The top is no stationary point: DFT relaxed it with its reacting coordinates held where PET-MAD's path was highest, and with springs on any other bond within the adsorbate that was about to part. ", "reaction_energy_eV": {"rev-vdW-DF2": -0.14, "r²SCAN+rVV10": -0.31, "optB88-vdW": -0.05, "RPBE": 0.07, "range": "0.38 eV, 267% of their mean size (0.26 eV without RPBE)", "signs": "differ, but only by RPBE's"}, "in_rev-vdW-DF2": {"apart": {"Al(C2H5)3I*": "C to 1 Al; I to 1 Al", "Al(C2H5)3*": "Al to 2 Al; C to 1 Al", "I*": "I to 2 Al"}, "at_the_top": {"bonds_to_the_slab_Å": {"I23–Al(s)": [2.66]}, "own_bonds_Å": {"Al1–C2": 2.0, "C2–C5": 1.53, "Al1–C9": 1.98, "C9–C12": 1.54, "Al1–C16": 1.97, "C16–C19": 1.54}, "bader_charge_e": -0.81, "bader_charges_e": {"Al1": 2.21, "C2": -0.68, "C5": 0.03, "C9": -0.68, "C12": 0.03, "C16": -0.68, "C19": 0.04, "I23": -0.71}, "work_function_eV": {"clean": 4.06, "with_it": 4.19}, "largest_move_of_a_slab_atom_Å": 0.39, "wavenumbers_cm-1": "17i 22 28 37 45 56 59 65 71 89 95 107 122 131 145 193 196 208 239 267 313 475 524 585 597 624 678 884 888 896 915 923 938 978 991 999 1107 1163 1181 1197 1211 1216 1352 1356 1358 1367 1372 1392 1437 1442 1444 1452 1456 1460 2813 2829 2866 2872 2877 2889 2914 2924 2930 2969 2969 2973 2991 2993 3008"}}, "run_times": ["a search for a fragment's poses with the learned potential PET-MAD (111 atoms): 938 s on 16 vCPUs (AMD EPYC).", "a search for a step's saddles with the learned potential PET-MAD (111 atoms): 1,434 s on 16 vCPUs (AMD EPYC).", "rev-vdW-DF2 search for a saddle and its ends in our DFT code, with the learned potential PET-MAD choosing the steps, 2 runs (111 atoms): 638 to 4,426 s each on 16 vCPUs (AMD EPYC).", "rev-vdW-DF2 relaxation of a slab in our DFT code (88 atoms): 45 s on 16 vCPUs (AMD EPYC).", "rev-vdW-DF2 single point on a slab in our DFT code, with a search for lower electronic states, 3 runs (88 to 111 atoms): 40 to 954 s each on 16 vCPUs (AMD EPYC, Intel Xeon).", "r²SCAN+rVV10 single point on a slab in our DFT code, with a search for lower electronic states, 2 runs (88 to 111 atoms): 124 to 301 s each on 16 vCPUs (AMD EPYC).", "optB88-vdW single point on a slab in our DFT code, with a search for lower electronic states, 2 runs (88 to 111 atoms): 56 to 85 s each on 16 vCPUs (AMD EPYC, Intel Xeon).", "RPBE single point on a slab in our DFT code, with a search for lower electronic states, 2 runs (88 to 111 atoms): 32 to 48 s each on 16 vCPUs (AMD EPYC).", "searches for saddles and their ends with a learned potential, and not DFT (111 atoms): 15 s on one shared H100.", "rev-vdW-DF2 force constants of an adsorbate by finite differences in our DFT code, 4 runs (111 atoms): 841 to 4,347 s each on 16 vCPUs (AMD EPYC, Intel Xeon)."]}